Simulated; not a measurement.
{"formula": "BaAg2S2", "space_group": "P-3m1", "property": "elastic stiffness", "method": {"name": "r²SCAN, from the stresses under strains of about 1% with the atoms relaxed, at 0 K", "program": "dft", "known_error": "In our tests of r²SCAN on semiconductors and insulators without moments, the bulk modulus was typically 6% from the measured one (167 crystals), and the shear modulus 4%, mostly too high (57)."}, "notes": ["The constants are the independent ones, in Voigt's notation, with x along a and y in the plane of a and b.", "The first three moduli are a polycrystal's, as Hill's means of Reuss's and Voigt's bounds, and they give the sound speeds and the Debye temperature. The hydrostatic bulk modulus is a single crystal's, in the limit of zero pressure. The minimum conductivity is Cahill's estimate of what vibrations alone would carry in the same solid fully disordered, at high temperature, and isn't the crystal's.", "An elastically stable crystal can still have unstable vibrations.", "The remaining notes are on the crystal's structure and ground state.", "A real form can lie above another if it is made at high pressure or temperature. DFT can also misrank two forms, as r²SCAN puts rutile above anatase, and hcp Co above bcc.", "r²SCAN puts Cu's and Ag's filled d levels too high, so such a compound's gap is typically 0.6 to 1.1 eV too narrow, and can close."], "caution": "The crystal's structure or ground state is in some doubt; see the notes after the results.", "structure": {"cell": {"a": 4.385, "c": 7.239}, "sites": [["Ag", "2d", "1/3", "2/3", 0.3761], ["Ba", "1a", 0, 0, 0], ["S", "2d", "1/3", "2/3", 0.7441]], "relaxed_in": "r²SCAN", "starting_structure": "a measured one from the Crystallography Open Database"}, "values": {"bulk_modulus_GPa": 55.5, "shear_modulus_GPa": 19.3, "young_modulus_GPa": 51.9, "poisson_ratio": 0.34, "elastically_stable": true, "elastic_constants_GPa": {"C11": 88.7, "C12": 36.4, "C13": 38.7, "C33": 94.9, "C44": 12.6, "C14": 3.4}, "density_g_per_cm3": 5.75, "hydrostatic_bulk_modulus_GPa": 55.5, "bulk_modulus_bounds_GPa": [55.5, 55.5], "shear_modulus_bounds_GPa": [17.8, 20.8], "universal_anisotropy_index": 0.86, "bulk_over_shear_modulus": 2.87, "young_moduli_along_x_y_z_GPa": [65.6, 65.6, 71.0], "linear_compressibilities_along_x_y_z_per_TPa": [6.33, 6.33, 5.37], "longitudinal_sound_speed_km_per_s": 3.76, "transverse_sound_speed_km_per_s": 1.83, "mean_sound_speed_km_per_s": 2.06, "debye_temperature_K": 212, "minimum_lattice_thermal_conductivity_W_per_m_K": 0.5}, "ground_state": {"method": "r²SCAN", "program": "dft", "energy_above_hull_meV_per_atom": 26, "magnetic_order": "none"}, "notes_on_the_results": {"notes": ["The remaining notes are on the crystal's structure and ground state.", "The crystal lies 26 meV per atom above another structure of this formula, one from our own calculations in space group R-3."]}, "run_times": {"this_property": ["r²SCAN relaxation in a fixed cell for the elastic constants, 5 runs (5 atoms, 196 k-points): from 9 s (2 steps) to 34 s (5 steps) on 4 vCPUs (AMD EPYC), summing to 2.3 min."]}}